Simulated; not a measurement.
{"formula": "YCu3Mn4O12", "space_group": "Im-3", "property": "relaxed structure and formation energy", "method": {"name": "r²SCAN", "program": "dft", "known_error": "On oxides and halides in our tests, it missed measured formation enthalpies by 0.07 eV per atom and volumes by 1% on average. Its competing phases and elements may have used any of our builds. Put on one zero, their energies agreed within 0.13 meV per atom in nine of ten, but about one magnetic run in fifty ended in another state."}, "notes": ["A learned potential took the relaxation's first steps, and DFT finished it. No distortion of lower symmetry was looked for, except any that an order of spins or orbitals brings, so the crystal may be unstable against one.", "The hull is built from a list of measured and predicted phases of these elements, in the same method. Most of those were relaxed by a learned potential and then loosely by DFT, which in a few left the potential's cell as it was.", "In our tests the cohesive energies of 22 transition metals missed by 0.4 eV per atom on average, and a compound carries its elements' errors in proportion.", "The states at the Fermi level are averaged over about 0.1 eV.", "r²SCAN binds monovalent Cu in oxides too weakly against divalent Cu and the metal, by about 0.1 eV for each Cu atom in our test against measurement. So it makes Cu₂O unstable against CuO and Cu, though the real one is stable.", "Without a U, r²SCAN can turn an insulating oxide or halide with moments into a metal.", "r²SCAN can give a metal moments that are too large, or that the real one lacks, and can choose the wrong order."], "structure": {"cell": {"a": 7.233}, "sites": [["Y", "2a", 0, 0, 0], ["Cu", "6b", 0, 0.5, 0.5], ["Mn", "8c", 0.25, 0.25, 0.25], ["O", "24g", 0, 0.178, 0.2981]], "relaxed_in": "r²SCAN", "before_relaxation": {"source": "a calculated one from the Materials Project", "space_group": "Immm", "cell": {"a": 7.312, "b": 7.449, "c": 7.493}, "sites": [["Y", "2a", 0, 0, 0], ["Cu", "2b", 0, 0.5, 0.5], ["Cu", "2c", 0.5, 0.5, 0], ["Cu", "2d", 0.5, 0, 0.5], ["Mn", "8k", 0.25, 0.25, 0.25], ["O", "8l", 0, 0.17, 0.2981], ["O", "8m", 0.3031, 0, 0.167], ["O", "8n", 0.1719, 0.3067, 0]]}}, "values": {"formation_energy_eV_per_atom": -1.922, "energy_above_hull_meV_per_atom": 4, "cohesive_energy_eV_per_atom": 5.06, "band_gap_eV": 0.0, "states_at_fermi_level_per_eV_per_atom": 0.2, "unenhanced_sommerfeld_coefficient_mJ_per_K2_per_mol_of_atoms": 0.48, "density_g_per_cm3": 6.07, "volume_Å3_per_atom": 9.46, "magnetic_order": "ferrimagnetic", "kind_of_order_is_decided_in_this_method": true, "net_moment_μB_per_formula_unit": 10.0, "dimensions_of_bonding": 3, "is_polar": false, "nearest_neighbours_Å": {"Mn–O": 1.91, "Cu–O": 1.95, "Y–O": 2.51}, "neighbours": {"Y": "12 O at 2.51 Å [YO₁₂ icosahedron]", "Cu": "8 O (4 at 1.95 and 4 at 2.75 Å) [CuO₄ square, angles 83 to 97°; 4 more O at 3.17 Å]", "Mn": "6 O at 1.91 Å [MnO₆ octahedron]", "O": "2 Mn at 1.91 Å, 2 Cu at 1.95 and 2.75 Å and 1 Y at 2.51 Å"}, "shortest_distances_of_other_pairs_Å": {"Y–Mn": 3.13, "Cu–Mn": 3.13, "Y–Cu": 3.62, "Cu–Cu": 3.62, "Mn–Mn": 3.62}, "lowest_mixture_of_other_formulas": [{"formula": "YMn2O5", "space_group": "Pbam", "share_of_atoms": 0.4, "formation_energy_eV_per_atom": -2.731, "structure_is_from": "the Materials Project"}, {"formula": "CuO", "space_group": "C2/c", "share_of_atoms": 0.3, "formation_energy_eV_per_atom": -0.771, "structure_is_from": "the Materials Project"}, {"formula": "MnO2", "space_group": "P4_2/mnm", "share_of_atoms": 0.3, "formation_energy_eV_per_atom": -2.008, "structure_is_from": "the Materials Project"}], "energy_above_that_mixture_meV_per_atom": 4}, "measured": ["Measured at an unlisted temperature: a = 7.254 Å (Collomb et al., Journal of Magnetism and Magnetic Materials, 1983; COD 1008219). The relaxed volume is 0.9% smaller. In the measured cell, the relaxed fractional coordinates put every atom within 0.03 Å of its measured place.", "Measured: saturation moment per atom 0.47 μB.", "Measured: saturation moment per atom 0.47 μB (distorted perovskite, NaMn7O12 type, 4.2 K, magnetisation isotherms).", "Measured: volume 9.54 Å³/atom (diffraction)."], "notes_on_the_results": {"notes": ["The crystal's relaxation began in space group Immm with 20 atoms in the primitive cell, and ended within 0.03 Å of the higher symmetry of space group Im-3.", "Through its 12 O, Y shares faces with 8 Mn, edges with 6 Cu, and corners with 12 Cu. Through its 8 O, Cu shares edges with 2 Y, 4 Cu and 8 Mn, and corners with 4 Y. Through its 6 O, Mn shares faces with 2 Y, edges with 6 Cu, and corners with 6 Mn (Mn–O–Mn 142°).", "The formation energy is relative to hcp Y (ferromagnetic in r²SCAN, unlike the real metal; the moments lower that metal by about 40 meV per Y atom), fcc Cu, antiferromagnetic δ-Mn (lower in r²SCAN than its usual form) and O₂ molecules.", "No other structure of this formula was found to lie lower.", "The relaxed crystal is itself among the listed phases, and the Materials Project or the COD lists a sample in its space group."]}, "run_times": {"relaxation_and_ground_state": ["The learned potential PET-OMat, first guess at the structure, which DFT may not use (20 atoms): 7 s on 4 vCPUs (AMD EPYC).", "r²SCAN single point, 2 runs (20 atoms): 14 s (45 k-points, spin-polarised) and 15 s (192 k-points, light settings) on 4 vCPUs (AMD EPYC).", "r²SCAN single point, 12 runs (spin-polarised): from 10 s (20 atoms, 192 k-points, light settings) to 98 s (40 atoms, 256 k-points) on 16 vCPUs, summing to 6.5 min.", "r²SCAN relaxation (20 atoms, 192 k-points, spin-polarised, 11 steps): 3.4 min on 16 vCPUs (AMD EPYC).", "r²SCAN relaxation, 3 runs (spin-polarised): from 32 s (20 atoms, 500 k-points, 3 steps) to 3.0 min (40 atoms, 256 k-points, 5 steps) on 16 vCPUs (AMD EPYC), summing to 5.2 min.", "r²SCAN single point with band energies, 3 runs (20 atoms, 500 k-points, spin-polarised): from 22 s (bands at 15 k-points) to 43 s (bands at 228 k-points) on 16 vCPUs (AMD EPYC), summing to 90 s.", "Together these used 4.5 vCPU-hours."]}}